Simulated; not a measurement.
{"material": "amorphous Ta₀.₇Zr₀.₃O₂.₃₅ on Ge", "family": "amorphous insulators on silicon, germanium and other cubic channels", "design": {"channel": "Ge", "host": "Ta", "guest": "Zr", "share": 0.3, "nitrogen": 0}, "what": "one cell of amorphous Ta₀.₇Zr₀.₃O₂.₃₅", "formula": "Ta20Zr9O68", "method": "Quenched from the melt with the learned potential PET-MAD, which also gave the vibrations, and relaxed with its cell in r²SCAN (our DFT code). The gap with vibrations is from one snapshot, so its difference from the gap at rest is noisy. A gap is at Γ. It passes over one filled level for every 20 anions, and up to as many empty ones that are spread over fewer than ten atoms. The optical permittivity is from r²SCAN in VASP.", "check_against_measurements": {"summary": "This method failed its check, against internal photoemission from one group on 12 channels and photoemission from seven groups on silicon. Between channels, a change in the insulator's conduction edge over the channel's valence edge was 0.68 eV off (root mean square), where 0.5 was allowed and predicting no change gives 0.70. A change of insulator was 0.69 eV off for electrons, against 0.64, and 0.87 for holes, against 0.92. Without silica, both were about twice as far off as predicting no change. Against internal photoemission, the conduction edges of insulators other than silica lay 0.5 eV too low on silicon, on average, and 0.5 eV too high on germanium. Barriers for holes were 0.7 eV too high on average, and Al₂O₃'s and HfO₂'s on silicon 0.9 to 2.3 eV too high. Nine of the alloy channels weren't compared, SiGe among them. The channel's gap, which the barrier for electrons subtracts, is unchecked, as are the density, the permittivity and the bonds.", "properties": {}}, "caveats": ["By our own rule, a cell is partly crystallised if its cations' strongest Bragg peak is over half a perfect crystal's. Glassy ones have 0.15 to 0.4 of it, and some lie between.", "The hybrid's gaps of these glasses can miss those of real films by about 2 eV either way. Silica's is 9.9 eV against a measured 8.9 (Afanas'ev and Stesmans, 2000)."], "quench_ps": 14.1, "partly_crystallised": false, "density_g_cm3": 6.249, "optical_permittivity_zz": 4.013, "gap_ev": {"r2scan": 3.784, "hse06": 4.833, "dielectric_dependent_pbe0": 5.594, "dielectric_dependent_pbe0_with_vibrations": 5.036}, "cations": {"Ta": {"anions_around": 5.6, "median_bond_angstrom": 1.957}, "Zr": {"anions_around": 6.111, "median_bond_angstrom": 2.097}}, "largest_force_left_ev_angstrom": 0.037, "structure_from_learned_potential": {"lattice_angstrom": [[11.355, 0.0, 0.0], [0.0, 11.355, 0.0], [0.0, 0.0, 11.355]], "sites_fractional": [["Ta", 0.6159, 0.6775, 0.211], ["O", 0.6181, 0.4379, 0.5114], ["O", 0.6538, 0.1406, 0.3428], ["O", 0.4052, 0.065, 0.7075], ["Ta", 0.111, 0.4004, 0.1447], ["Zr", 0.3508, 0.7421, 0.198], ["Zr", 0.3226, 0.5964, 0.6554], ["Ta", 0.1422, 0.7995, 0.6297], ["O", 0.7255, 0.9293, 0.1024], ["O", 0.1883, 0.9357, 0.9807], ["O", 0.074, 0.5462, 0.1883], ["Ta", 0.6111, 0.9394, 0.9706], ["O", 0.4358, 0.2338, 0.1866], ["O", 0.3105, 0.7722, 0.6225], ["O", 0.3721, 0.0477, 0.4328], ["Zr", 0.7239, 0.2133, 0.7929], ["Ta", 0.4755, 0.0713, 0.5601], ["O", 0.7463, 0.1629, 0.1073], ["Ta", 0.599, 0.1706, 0.1923], ["O", 0.332, 0.6144, 0.8262], ["O", 0.518, 0.905, 0.5508], ["O", 0.5311, 0.2439, 0.7889], ["O", 0.6036, 0.6807, 0.6079], ["O", 0.3167, 0.1542, 0.9444], ["O", 0.2366, 0.2278, 0.6989], ["Ta", 0.9564, 0.5893, 0.6374], ["O", 0.0544, 0.7485, 0.0603], ["O", 0.9173, 0.6201, 0.3409], ["Zr", 0.7712, 0.6602, 0.9114], ["Ta", 0.6725, 0.5345, 0.653], ["Ta", 0.7734, 0.1784, 0.4897], ["O", 0.6743, 0.0545, 0.8729], ["O", 0.934, 0.1366, 0.2159], ["O", 0.4473, 0.2487, 0.5456], ["Ta", 0.0428, 0.8563, 0.939], ["Ta", 0.8184, 0.4887, 0.3615], ["O", 0.4234, 0.5965, 0.4995], ["Ta", 0.3632, 0.207, 0.7987], ["O", 0.1366, 0.4421, 0.9628], ["O", 0.3181, 0.9218, 0.1923], ["Ta", 0.9843, 0.3991, 0.886], ["O", 0.9521, 0.9894, 0.9946], ["O", 0.4279, 0.4044, 0.3482], ["O", 0.5295, 0.0474, 0.101], ["O", 0.366, 0.374, 0.8474], ["O", 0.6517, 0.3296, 0.9499], ["Zr", 0.2573, 0.9305, 0.3707], ["O", 0.8613, 0.2695, 0.8912], ["O", 0.4491, 0.922, 0.9298], ["O", 0.6781, 0.545, 0.3111], ["O", 0.8241, 0.1985, 0.6458], ["O", 0.4739, 0.4643, 0.0142], ["Zr", 0.3389, 0.0011, 0.0339], ["O", 0.1477, 0.9109, 0.5097], ["Zr", 0.7942, 0.3416, 0.0668], ["Ta", 0.4559, 0.41, 0.5131], ["O", 0.6363, 0.1119, 0.5731], ["O", 0.383, 0.793, 0.3772], ["O", 0.0426, 0.3184, 0.7519], ["O", 0.0936, 0.304, 0.2784], ["O", 0.1754, 0.7664, 0.2926], ["O", 0.1087, 0.8544, 0.7794], ["O", 0.1414, 0.0535, 0.3073], ["O", 0.6611, 0.7996, 0.9053], ["O", 0.8186, 0.3221, 0.4271], ["Zr", 0.0224, 0.7214, 0.2323], ["O", 0.0013, 0.5379, 0.7914], ["Ta", 0.5419, 0.4135, 0.8544], ["Ta", 0.033, 0.1608, 0.3484], ["O", 0.0931, 0.2219, 0.4993], ["Ta", 0.8682, 0.0043, 0.1343], ["O", 0.6905, 0.3829, 0.7325], ["Ta", 0.1331, 0.3331, 0.6098], ["O", 0.8069, 0.6156, 0.7315], ["O", 0.7283, 0.6553, 0.095], ["O", 0.5175, 0.7922, 0.1401], ["Zr", 0.3009, 0.5209, 0.9636], ["O", 0.9884, 0.3234, 0.0537], ["O", 0.8556, 0.4147, 0.2174], ["O", 0.6215, 0.5636, 0.8371], ["O", 0.9, 0.0887, 0.4378], ["O", 0.9296, 0.8832, 0.2242], ["O", 0.816, 0.5355, 0.5404], ["O", 0.6215, 0.7591, 0.3635], ["O", 0.1451, 0.6255, 0.639], ["O", 0.027, 0.4545, 0.5586], ["Ta", 0.5104, 0.7539, 0.4862], ["O", 0.2765, 0.4268, 0.5782], ["O", 0.4878, 0.4779, 0.6832], ["Ta", 0.4531, 0.3996, 0.1834], ["O", 0.2833, 0.4098, 0.1366], ["O", 0.2826, 0.6574, 0.0681], ["O", 0.6215, 0.3463, 0.1751], ["O", 0.9058, 0.7706, 0.8877], ["O", 0.8503, 0.4872, 0.9591], ["O", 0.4733, 0.586, 0.2147], ["O", 0.9786, 0.7469, 0.5911]]}, "structure_after_r2scan": {"lattice_angstrom": [[11.493, -0.612, 0.178], [-0.612, 11.285, 0.021], [0.178, 0.021, 11.361]], "sites_fractional": [["Ta", 0.6134, 0.679, 0.2051], ["O", 0.6217, 0.4517, 0.4873], ["O", 0.6193, 0.1513, 0.374], ["O", 0.3869, 0.0622, 0.6805], ["Ta", 0.101, 0.3847, 0.1417], ["Zr", 0.3587, 0.756, 0.1948], ["Zr", 0.3344, 0.5842, 0.6562], ["Ta", 0.1807, 0.7915, 0.6435], ["O", 0.7364, 0.9329, 0.0963], ["O", 0.2117, 0.927, 0.0118], ["O", 0.0861, 0.5216, 0.2134], ["Ta", 0.6136, 0.9376, 0.9752], ["O", 0.4258, 0.2147, 0.1552], ["O", 0.3476, 0.7619, 0.6192], ["O", 0.3811, 0.0636, 0.4099], ["Zr", 0.7055, 0.2228, 0.7827], ["Ta", 0.4768, 0.0876, 0.5417], ["O", 0.7358, 0.1967, 0.1382], ["Ta", 0.591, 0.1768, 0.2107], ["O", 0.3399, 0.6131, 0.8264], ["O", 0.5212, 0.9258, 0.5332], ["O", 0.5172, 0.2402, 0.7893], ["O", 0.6084, 0.6896, 0.5881], ["O", 0.3031, 0.1399, 0.9204], ["O", 0.2118, 0.213, 0.691], ["Ta", 0.9649, 0.5881, 0.6338], ["O", 0.0683, 0.714, 0.0539], ["O", 0.9388, 0.6065, 0.368], ["Zr", 0.7746, 0.6725, 0.9047], ["Ta", 0.6734, 0.5521, 0.6485], ["Ta", 0.7665, 0.1898, 0.5007], ["O", 0.6736, 0.0652, 0.8794], ["O", 0.917, 0.0924, 0.2268], ["O", 0.4409, 0.2585, 0.5549], ["Ta", 0.0756, 0.8428, 0.9523], ["Ta", 0.8047, 0.4986, 0.3694], ["O", 0.4246, 0.5892, 0.4884], ["Ta", 0.3461, 0.1999, 0.7748], ["O", 0.1307, 0.445, 0.9686], ["O", 0.3373, 0.9322, 0.1962], ["Ta", 0.9747, 0.4083, 0.8901], ["O", 0.994, 0.976, 0.0117], ["O", 0.4136, 0.3807, 0.3404], ["O", 0.5454, 0.0441, 0.1145], ["O", 0.3591, 0.3697, 0.8333], ["O", 0.6393, 0.3379, 0.9436], ["Zr", 0.2592, 0.9334, 0.3663], ["O", 0.8442, 0.2877, 0.8846], ["O", 0.4522, 0.9342, 0.9401], ["O", 0.6982, 0.5969, 0.3188], ["O", 0.8302, 0.2276, 0.6456], ["O", 0.4672, 0.4581, 0.0076], ["Zr", 0.3627, 0.0306, 0.0445], ["O", 0.1961, 0.9112, 0.5319], ["Zr", 0.7718, 0.3664, 0.068], ["Ta", 0.4599, 0.4174, 0.4979], ["O", 0.6308, 0.1392, 0.6057], ["O", 0.3738, 0.79, 0.3759], ["O", 0.0508, 0.3322, 0.7648], ["O", 0.0824, 0.2685, 0.2621], ["O", 0.1758, 0.773, 0.2838], ["O", 0.1502, 0.8376, 0.7972], ["O", 0.1178, 0.0245, 0.3313], ["O", 0.6669, 0.8086, 0.9001], ["O", 0.8115, 0.3283, 0.418], ["Zr", 0.0327, 0.6925, 0.2306], ["O", 0.9947, 0.5458, 0.7874], ["Ta", 0.5345, 0.4109, 0.8454], ["Ta", 0.0189, 0.1368, 0.3573], ["O", 0.0759, 0.2184, 0.4959], ["Ta", 0.8891, 0.9564, 0.1387], ["O", 0.6777, 0.3925, 0.72], ["Ta", 0.1237, 0.3293, 0.6115], ["O", 0.812, 0.6355, 0.7245], ["O", 0.7117, 0.6481, 0.0801], ["O", 0.5248, 0.7942, 0.127], ["Zr", 0.3041, 0.5163, 0.9638], ["O", 0.9596, 0.3356, 0.0609], ["O", 0.8316, 0.4471, 0.2151], ["O", 0.619, 0.57, 0.8256], ["O", 0.8728, 0.0866, 0.4486], ["O", 0.9203, 0.8247, 0.2228], ["O", 0.8182, 0.5332, 0.5489], ["O", 0.6014, 0.7806, 0.3503], ["O", 0.1643, 0.6179, 0.6422], ["O", 0.0244, 0.4482, 0.5657], ["Ta", 0.5035, 0.7665, 0.483], ["O", 0.2717, 0.4191, 0.5759], ["O", 0.4894, 0.4797, 0.6705], ["Ta", 0.4374, 0.3874, 0.1734], ["O", 0.2734, 0.3871, 0.1271], ["O", 0.2935, 0.6428, 0.0792], ["O", 0.6027, 0.3566, 0.1824], ["O", 0.9176, 0.7821, 0.9023], ["O", 0.8508, 0.5058, 0.9584], ["O", 0.4782, 0.5723, 0.2124], ["O", 0.017, 0.7477, 0.5973]]}, "run_times": ["r²SCAN and HSE06 on the channel's crystal in our DFT code (8 atoms): 44 s on 16 vCPUs (Intel Xeon).", "melt, quench and vibrations of the glass with PET-MAD, 6 runs (97 atoms): 1,960 to 2,048 s each on 4 vCPUs (AMD EPYC).", "r²SCAN relaxation of the glass in our DFT code, 6 runs (97 atoms): 258 to 1,275 s each on 16 vCPUs (AMD EPYC, Intel Xeon).", "levels of the glass in our DFT code, once with HSE06 and twice with dielectric-dependent PBE0, 6 runs (97 atoms): 197 to 772 s each on 16 vCPUs (AMD EPYC, Intel Xeon).", "melt and quench of the insulator on the channel with PET-MAD, 10 runs (228 atoms): 1,030 to 2,503 s each on 16 vCPUs (AMD EPYC).", "r²SCAN relaxation of the stack in our DFT code, 10 runs (228 atoms): 184 to 448 s each on 16 vCPUs (AMD EPYC, Intel Xeon)."]}